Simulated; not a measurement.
{"formula": "TiSb3(PO4)6", "space_group": "R3", "property": "refractive index and optical absorption", "method": {"name": "r²SCAN+U by independent particles, moved to HSE06's gap, without excitons, local fields, phonons or spin–orbit coupling", "program": "dft", "known_error": "We have no test on magnets, and in our tests on 54 other crystals with direct gaps over 1.2 eV, it missed the refractive index measured below the gap by 3% on average."}, "notes": ["The onsets share the error of HSE06's gap. We have no test on such magnets, and in our tests on 44 magnetic insulators of 3d metals HSE06 missed the measured gap by 0.7 eV on average.", "The remaining notes are on the crystal's structure and ground state.", "r²SCAN+U can choose the wrong magnetic order, or give one to a crystal that really has none."], "caution": "Some of these results are doubtful; see the notes after them.", "structure": {"cell": {"a": 8.339, "c": 22.813}, "sites": [["Ti", "3a", 0, 0, 0.0012], ["Sb", "3a", 0, 0, 0.2055], ["Sb", "3a", 0, 0, 0.5085], ["Sb", "3a", 0, 0, 0.7164], ["P", "9b", 0.0073, 0.2916, 0.1084], ["P", "9b", 0.0007, 0.7107, 0.607], ["O", "9b", -0.0446, 0.1735, 0.7713], ["O", "9b", 0.0162, 0.2001, 0.052], ["O", "9b", 0.0732, 0.8563, 0.2543], ["O", "9b", 0.0838, 0.8623, 0.5584], ["O", "9b", 0.1887, 0.4448, 0.8246], ["O", "9b", 0.1529, 0.7053, 0.3299], ["O", "9b", 0.1396, 0.6471, 0.6172], ["O", "9b", 0.2067, 0.4445, 0.1255]], "relaxed_in": "r²SCAN+U (U = 1.4 eV on Ti)", "starting_structure": "a calculated one from the Materials Project"}, "values": {"refractive_index_at_long_wavelengths": 1.81, "electronic_permittivity": 3.26, "refractive_index_at_589_nm": 1.75, "refractive_index_at_589_nm_by_polarisation": {"across c": 1.73, "along c": 1.79}, "birefringence_at_long_wavelengths": 0.047, "birefringence_at_589_nm": 0.075, "abbe_number": null, "onset_of_direct_absorption_at_1_per_μm_eV": 1.38, "onset_above_band_gap_eV": 0.14, "onset_of_direct_absorption_at_10_per_μm_eV": 1.39, "direct_absorption_at_589_nm_per_μm": 0, "efficiency_of_an_ideal_solar_cell_0.5_μm_thick_by_direct_absorption_percent": 13.4}, "ground_state": {"method": "r²SCAN+U", "program": "dft", "energy_above_hull_meV_per_atom": 20, "magnetic_order": "antiferromagnetic", "kind_of_order_is_decided_in_this_method": false}, "notes_on_the_results": {"notes": ["Every transition is moved up by 0.76 eV, which makes the least direct gap 1.38 eV, as in HSE06. The band gap in HSE06 is 1.24 eV, and without phonons nothing is absorbed between the two.", "The transition across r²SCAN+U's least direct gap is weak: its Kane energy 2|p|²/m is 0.10 eV, as a mean over polarisations (0.13 across c and 0.06 along c). No transition at that point up to 3.0 eV higher has a mean Kane energy of 1 eV. But absorption is strong just above that gap, so the transition across the least direct gap doesn't describe the edge.", "Up to 8 eV, the mean ε₂, smoothed by 0.1 eV, has peaks of 0.99 at 2.9 eV, 2.2 at 5.1 eV, 1.7 at 5.7 eV and 1.9 at 6.3 eV.", "The mean index rises by 0.1400 from 656 to 486 nm, for an Abbe number of 5.4, which doesn't count, since the crystal absorbs at or near those wavelengths.", "Sunlight (AM1.5G) offers 37.9 mA/cm² above the band gap of 1.24 eV, of which a film 500 nm thick on a mirror, with no reflection at its front, absorbs 15.8 by direct transitions. With only the radiative loss of a perfect absorber with that gap, a film's efficiency would be 13.4%. That is as uncertain as the absorption near the edge.", "The shift exceeds the gap that it corrects, so the strength of the absorption near the edge is uncertain. Where that absorption is strong, the index is uncertain too, even at long wavelengths. In a magnet one shift for all transitions is crude, and those within an ion's own shell, which colour many such crystals, are missing. If p, d or f levels of Sb form a band edge, spin–orbit coupling mixes them, which can brighten a weak or forbidden transition, though not one that parity forbids.", "The order of its spins splits polarisations that the given structure makes alike, so the spread of the onsets is unsure, and the birefringence may owe something to that order.", "The remaining notes are on the crystal's structure and ground state.", "The crystal's relaxation moved far from the starting structure.", "Started from a learned potential's guess instead, DFT relaxes the crystal into another form, with space group R3 and 13.22 Å³ per atom, which is 4 meV per atom lower.", "Where a spin is spread over several atoms, as here, the gap in r²SCAN+U was mostly from a tenth to nearly all of HSE06's in our tests."]}, "run_times": {"this_property": ["HSE06 single point with band energies (68 atoms, 4 k-points, bands at 4 k-points, spin-polarised): 1.8 min on 32 vCPUs (AMD EPYC).", "r²SCAN+U single point with independent-particle optics (68 atoms, 54 k-points, 438 bands, k·p interpolation between the k-points, spin-polarised): 9.6 min on 16 vCPUs (AMD EPYC).", "r²SCAN+U single point with independent-particle optics (68 atoms, 54 k-points, 1 k-point for the optics, 96 empty bands, spin-polarised): 5.2 min on 16 vCPUs (AMD EPYC).", "Together these used 4.9 vCPU-hours."]}}